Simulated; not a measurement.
{"formula": "Na4CdU3N8", "space_group": "R-3m", "property": "doping limits", "method": {"name": "r²SCAN supercells of the charged native defects, at one k-point, corrected for their size, and set against HSE06's band edges", "program": "VASP 6.6.1, with our DFT code for the band edges and the permittivity, and pydefect 0.10.1 for the correction", "known_error": "Where two crystals' limits differed by 0.75 eV or more, the one with the lower value had reached the higher measured carrier density in 26 of 26 p-type pairs, mostly against three oxides, and 36 of 47 n-type ones, and in wide gaps the limits can be too hopeful by 0.7 eV or more."}, "notes": ["The limits are from vacancies of Na, Cd, U and N; interstitial Na, Cd, U and N; the antisites N on Na, N on Cd, N on U, Na on N, Cd on N, Cd on Na, U on N, U on Na, U on Cd, Na on Cd, Na on U and Cd on U. Net charges are in brackets, with any spin. With its electrons paired, each is taken at its usual charges, or, if it has none, at growing charges of both signs, up to one that is too great for it, and beyond 4 only as far as its ions' full charges lead. Unpaired electrons are tried where one of those states has a level for them. A listed state needn't be the defect's stable one anywhere in the gap, and at a high charge may include carriers that the host traps beside it. The supercell has 64 atoms, and its images lie 9.7 Å apart. There, at one mean-value k-point, away from Γ, VASP relaxed 167 defect structures with PBEsol, and then, with r²SCAN, each defect's best at each charge that it held. A relaxation stops, often at its first step in the second functional, once it is predicted to gain under 4 meV more in the first or 8 meV in the second, and that gain is counted. One that runs out of steps may have up to 50 meV left. The size correction (after Kumagai and Oba) uses a static permittivity of 9 to 30 by axis.", "A limit is the Fermi level at which the first of these native defects costs nothing, and says nothing of whether a dopant dissolves or is shallow.", "The remaining notes are on the crystal's structure and ground state.", "One of its competing phases is an azide, and r²SCAN makes azides too stable beside N₂. So an azide can seem stable though the real one would release energy by giving off N₂.", "In our tests against measurement, r²SCAN bound U₂N₃ too strongly, by 0.12 to 0.15 eV per atom, though it had UN's formation energy right.", "With spin–orbit coupling a gap in r²SCAN is usually too narrow, so it needn't be nearer the real one than the gap without."], "caution": "Some of these results are doubtful; see the notes after them.", "structure": {"cell": {"a": 6.901, "c": 16.82}, "sites": [["Na", "3a", 0, 0, 0], ["Na", "9e", 0.5, 0, 0], ["Cd", "3b", 0, 0, 0.5], ["U", "9d", 0.5, 0, 0.5], ["N", "6c", 0, 0, 0.23], ["N", "18h", 0.1482, 0.8518, 0.1037]], "relaxed_in": "r²SCAN", "starting_structure": "a calculated one from the Alexandria database"}, "values": {"host_band_gap_eV": 2.27, "p_type_limit_above_valence_band_eV": 1.32, "n_type_limit_below_conduction_band_eV": 1.74, "growth_for_these_limits": "the only one that competing phases leave", "are_only_lower_bounds": true}, "ground_state": {"method": "r²SCAN", "program": "our DFT code", "energy_above_hull_meV_per_atom": 27, "magnetic_order": "none"}, "notes_on_the_results": {"notes": ["Its two limits cross in one growth, so at every Fermi level some native defect's formation energy is below zero, and by these energies the crystal would disorder or decompose in that growth.", "Aligned by the mean electrostatic potential, HSE06's valence-band top lies 0.42 eV below r²SCAN's, and its conduction-band bottom 0.75 eV above r²SCAN's, whose gap is 1.10 eV with the supercell's settings. These values leave out spin–orbit coupling, which narrows the ground state's gap by 0.21 eV. The chemical potentials are bounded by the crystal's competing phases, calculated in our DFT code with r²SCAN at 0 K, and by N₂ at 1000 K and 1 bar, with free energies from CODATA and the NIST-JANAF tables. Any lower form of its own formula is ignored. These energies put the crystal 27 meV per atom above its competing phases of other formulas, which is within the functional's error, so it is taken as level with them, which narrows the chemical potentials' range or fixes them.", "p-type limit: 1.32 eV, counted from the valence-band top into the gap. With the Fermi level there, U on Cd (3+, spin 1/2) costs nothing. This is with chemical potentials, counted from the elements at 0 K, of −0.30 eV for Na, −0.06 eV for Cd, −4.65 eV for U and −0.07 eV for N, in equilibrium with solid NaCd₂ (structure by analogy), solid Na₂Cd₁₁ from the Materials Project, solid NaN₃ from the Materials Project and solid NaUN₂ from Alexandria. By these energies the crystal can't form from N₂ at 1000 K and 1 bar (−1.03 eV for N). The limit depends on how stable solid NaCd₂ and solid NaUN₂ really are, for which only a predicted structure was used.", "In that growth, with the Fermi level at the valence-band top, the formation energies, in the order in which the donors would pin it, are −3.96 eV for U on Cd (3+, spin 1/2), −4.51 eV for U on Cd (4+), −3.40 eV for U on Na (4+, spin 1/2), −3.82 eV for U on Na (5+), −3.41 eV for interstitial U (5+, spin 1/2), −3.70 eV for interstitial U (6+), −0.53 eV for interstitial Na (+), −0.97 eV for the N vacancy (3+), −0.59 eV for the N vacancy (2+, spin 1/2), −0.26 eV for Cd on Na (+), −0.32 eV for interstitial Cd (2+), −0.17 eV for Cd on N (3+), −0.17 eV for U on N (7+, spin 1), −0.02 eV for U on N (6+, spin 3/2), 0.15 eV for U on N (8+, spin 1/2), 0.22 eV for interstitial N (3+), 0.40 eV for U on N (5+, spin 1), 0.25 eV for interstitial N (2+, spin 1/2), 1.13 eV for Na on N (4+), 1.05 eV for Na on N (3+, spin 1/2), 1.42 eV for U on N (4+, spin 1/2), 0.36 eV for interstitial N (+), 0.81 eV for Cd on N (2+, spin 1/2), 0.44 eV for the N vacancy (+), 1.51 eV for N on Cd (3+), 1.29 eV for N on Cd (2+, spin 1/2), 1.39 eV for N on Na (2+), 1.92 eV for Na on N (2+), 1.74 eV for N on Na (+, spin 1/2), 2.09 eV for N on Cd (+), 3.10 eV for Na on N (+, spin 1/2), 3.44 eV for Cd on N (+) and 5.16 eV for N on U (+). Where a defect costs more at a greater charge, by these energies it never takes that charge with the Fermi level in the gap. For a lower form of Na on N (2+), a lower form of Na on N (4+), Cd on N (5+), a lower form of U on N (5+, spin 1) and a lower form of U on N (7+, spin 1) there is only a rough estimate from PBEsol, by which each would pin the Fermi level later. U on Cd (3+, spin 1/2) has 6 N at 2.26 Å, where Cd had 6 N at 2.45 Å.", "n-type limit: 1.74 eV, counted from the conduction-band bottom into the gap. With the Fermi level there, Na on Cd (−) costs nothing. This is in the same growth. The limit depends on how stable solid NaCd₂ really is, for which only a predicted structure was used.", "In that growth, with the Fermi level at the conduction-band bottom, the formation energies, in the order in which the acceptors would pin it, are −1.74 eV for Na on Cd (−), −1.87 eV for Na on U (5−), −1.14 eV for Cd on U (4−), −0.26 eV for the Cd vacancy (2−), −0.42 eV for Na on U (4−, spin 1/2), 0.04 eV for Cd on U (3−, spin 1/2), 0.24 eV for the U vacancy (6−), 1.13 eV for the U vacancy (5−, spin 1/2), 1.24 eV for N on U (5−), 1.14 eV for N on U (4−, spin 1/2), 0.31 eV for the Na vacancy (−), 0.98 eV for N on Cd (3−), 0.68 eV for N on Cd (2−, spin 1/2), 0.36 eV for interstitial N (−), 0.78 eV for N on Na (2−), 1.26 eV for interstitial N (3−), 1.50 eV for N on U (3−), 3.57 eV for N on Na (4−), 2.15 eV for interstitial N (2−, spin 1/2), 2.74 eV for N on U (2−, spin 1/2), 2.15 eV for N on Na (−, spin 1/2), 2.69 eV for N on Cd (−), 11.17 eV for U on N (3−), 4.30 eV for N on U (−), 10.23 eV for U on N (2−, spin 1/2) and 11.38 eV for U on N (−, spin 1). Where a defect costs more at a greater charge, by these energies it never takes that charge with the Fermi level in the gap. Na on Cd (−) has 6 N at 2.48 Å, where Cd had 6 N at 2.45 Å.", "N on Na (4+), N on Na (3+), N on U (3+) and N on U (2+) are left out, since each doesn't hold that charge here, and takes electrons from the valence band or from distant atoms. Interstitial Cd (+), U on N (+), U on N (3+), the N vacancy (3−), the N vacancy (−), the N vacancy (2−), N on Na (3−), N on Cd (5−), N on Cd (4−), N on U (7−), N on U (6−), Na on N (2−), Na on N (−) and Cd on N (−) are left out, since each doesn't hold that charge here, and gives electrons to the conduction band or to distant atoms. Whether a defect holds a charge was tested only in PBEsol or r²SCAN, so a state that is left out might be held with the Fermi level between r²SCAN's band edge and HSE06's. A hole or an electron in a wide orbital that is made of a band's own states is taken to move with that band's edge from r²SCAN to HSE06. The formation energies above include that change, which is 0.84 eV for N on U (+), 1.51 eV for N on Na (4−), 0.42 eV for Na on U (4−, spin 1/2) and 0.75 eV for U on N (2−, spin 1/2).", "A separate study of U on Cd found a state at a charge of +1 that isn't counted here. In the same growth it would put the p-type limit at 1.81 eV, so the one that is given may be too hopeful.", "The remaining notes are on the crystal's structure and ground state.", "At its size, the gap in r²SCAN is typically 20 to 40% too narrow, by our tests, and can be under half the real one."]}, "run_times": {"this_property": ["Our DFT code, r²SCAN single point (16 atoms, 50 k-points): 9 s on 4 vCPUs (Intel Xeon).", "Our DFT code, HSE06 single point (16 atoms, 4×4×4 k-mesh): 36 s on 16 vCPUs (Intel Xeon).", "Our DFT code, r²SCAN single point with band energies (16 atoms, 108 k-points, bands at 4 k-points): 18 s on 4 vCPUs (Intel Xeon).", "Our DFT code, r²SCAN DFPT Γ-point phonons, permittivity and Born charges with their ground state (16 atoms, 98 k-points, 256-point k-mesh for the field's response in a reduced basis): 19 min on 16 vCPUs (Intel Xeon).", "pydefect, finite-size charge corrections, 234 runs: 1 to 6 s each on 4 vCPUs, summing to 9.0 min.", "Its runs, timed or not, include those on the perfect crystal, and any on an element, but not those behind its hull of competing phases."]}}